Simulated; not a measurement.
{"material": "Zr₅Te₄ on 6H-SiC(000-1)", "family": "contacts to silicon carbide", "design": {"semiconductor": "6H-SiC", "face": "(000-1)", "contact": "Zr5Te4"}, "name": "Zr₅Te₄ on 6H-SiC(000-1)", "semiconductor": "6H-SiC", "semiconductor_face": "(000-1)", "contact": "Zr5Te4", "contact_structure": "relaxed from COD 8101423", "contact_space_group": "I4/m", "spin": "none, so any magnetic order is left out", "terminating_element": null, "segregated_element": null, "method": "Periodic cells of alternating semiconductor and contact, each with two interfaces and its own orientation of the contact, which takes the strain. The learned potential PET-MAD chose each cell's endings and arrangement. Our DFT code then relaxed all but the semiconductor's middle in r²SCAN (PAW, 480 eV). A barrier joins r²SCAN's Fermi level to the bulk's HSE06 band edges through the electrostatic potential in that middle, with spin–orbit coupling in the valence edge. It is the named face's, and the interface energy is the mean of that face's and the opposite one's. The interface energy is against the bulk semiconductor and the strained contact, whose strain energy is the learned potential's, at the chemical potentials given, which are in the middle of any range that is left free, and against the pure element for any added atoms. That with no reservoir has each cell at the potentials that favour it least, of those that the two crystals allow. A relaxation has settled once its forces are under 0.12 eV/Å and the next step promises under 0.03 eV, or once they are under 0.35 eV/Å and two steps have gained under 0.03 eV.", "check_against_measurements": {"summary": "This method failed its comparison with measurements on such contacts. Against 8 published barriers of cleanly laid or reacted contacts on bare 6H-SiC, it was 0.39 eV off (root mean square), and 0.18 eV too high on average. Seven more, on oxygen-covered 3C-SiC, were 0.71 eV too low. Over all 15, the difference between two contacts was 0.51 eV off, which is worse than the 0.41 eV of predicting none, and had the right sign in only 12 of 23 pairs that differ by 0.2 eV or more. Most compounds, and interface energies, are unchecked. The calculated gaps are 0.11 to 0.14 eV under the measured ones in Hara's thesis (Kyoto University). So these values are this method's, and aren't known to be a real contact's.", "properties": {}}, "notes": ["with one cell, the barrier is that of the arrangement found, and another search could give a different one", "on this polar face the barrier is rough, as the potential's slope in the semiconductor's middle is followed in a straight line to the face", "every interface is clean and at 0 K; the search lets the outer 3 to 4 Å of each crystal mix, which for a reactive metal can take up most or all of the contact, as that may be only 11 Å thick", "the search is short and can miss the lowest arrangement, and the barriers have no image lowering or band bending", "the k-mesh is shifted to leave out the zone's centre, so states at a band's very edge aren't sampled; a negative barrier means that the Fermi level lies in the band, and its size is rough", "VASP supplied the band edges' small steps from the k-mesh to the true extrema, and the spin–orbit shift", "the search could add or remove outer atoms, so the element that meets the contact needn't be the one that usually ends this face"], "electron_barrier_eV": 1.06, "hole_barrier_eV": 1.85, "hse06_band_gap_eV": 2.91, "interface_energy_J_per_m2": 1.75, "interface_energy_with_no_reservoir_J_per_m2": 2.19, "values_are": "means over the cells", "cells_without_a_result": 0, "barrier_standard_error_eV": 0.27, "barrier_standard_error_is": "from the 0.27 eV by which such a contact's cells usually scatter", "chemical_potentials_against_the_elements_eV": {"Si": -0.36, "C": -0.36, "Zr": -0.87, "Te": -1.09}, "cells": [{"contact_face": "(101)", "contact_strains_percent": [6.8, -1.8], "area_angstrom2": 65.6, "formula": "C72Si73Te13Zr20", "electron_barrier_eV": 1.06, "hole_barrier_eV": 1.85, "interface_energy_J_per_m2": 1.75, "rough_electron_barrier_at_the_opposite_face_eV": 0.86, "k_mesh": [4, 4, 1], "largest_force_eV_per_angstrom": 0.093, "relaxation_settled": true, "thickest_mixed_layer_angstrom": 0.0, "contact_atoms": 33, "contact_atoms_over_3.6_angstrom_from_the_semiconductors": 19, "structure_from_the_learned_potential": {"lattice_angstrom": [[6.153, 5.329, 0.0], [-6.153, 5.329, 0.0], [0.563, 4.175, 36.127]], "species": ["Zr", "Te", "Te", "Te", "Zr", "Te", "Zr", "Zr", "Si", "Si", "Si", "Si", "Si", "Si", "Si", "Si", "Si", "C", "C", "C", "C", "C", "C", "C", "C", "Si", "Si", "Si", "Si", "Si", "Si", "Si", "Si", "C", "C", "C", "C", "C", "C", "C", "C", "Si", "Si", "Si", "Si", "Si", "Si", "Si", "Si", "C", "C", "C", "C", "C", "C", "C", "C", "Si", "Si", "Si", "Si", "Si", "Si", "Si", "Si", "C", "C", "C", "C", "C", "C", "C", "C", "Si", "Si", "Si", "Si", "Si", "Si", "Si", "Si", "C", "C", "C", "C", "C", "C", "C", "C", "Si", "Si", "Si", "Si", "Si", "Si", "Si", "Si", "C", "C", "C", "C", "C", "C", "C", "C", "Si", "Si", "Si", "Si", "Si", "Si", "Si", "Si", "C", "C", "C", "C", "C", "C", "C", "C", "Si", "Si", "Si", "Si", "Si", "Si", "Si", "Si", "C", "C", "C", "C", "C", "C", "C", "C", "Si", "Si", "Si", "Si", "Si", "Si", "Si", "Si", "C", "C", "C", "C", "C", "C", "C", "C", "Zr", "Zr", "Zr", "Zr", "Zr", "Zr", "Te", "Te", "Te", "Zr", "Te", "Zr", "Zr", "Zr", "Zr", "Te", "Te", "Zr", "Te", "Te", "Zr", "Zr", "Zr", "Zr", "Te"], "cartesian_positions_angstrom": [[-1.159, 9.803, -14.926], [-0.219, 1.962, -14.896], [-1.886, 7.057, -14.367], [2.113, 4.996, -13.368], [1.597, 7.908, -12.874], [-2.002, 4.117, -12.777], [-4.517, 6.037, -12.584], [4.518, 6.452, -12.491], [-0.401, 9.506, -12.423], [-3.061, 7.103, -10.515], [0.037, 1.804, -10.46], [0.047, 7.163, -10.454], [2.989, 7.155, -10.359], [-4.641, 4.342, -10.352], [4.659, 4.428, -10.325], [-1.577, 4.438, -10.312], [1.551, 4.461, -10.356], [-4.608, 6.19, -9.858], [4.61, 6.248, -9.838], [-1.516, 6.238, -9.832], [3.083, 3.552, -9.819], [0.009, 3.572, -9.798], [1.516, 6.206, -9.734], [-3.084, 3.556, -9.66], [-0.004, 8.862, -9.641], [-4.611, 6.207, -7.922], [-1.535, 6.231, -7.902], [4.616, 6.23, -7.902], [3.08, 3.55, -7.89], [0.004, 3.556, -7.874], [1.529, 6.216, -7.846], [-3.08, 3.556, -7.809], [0.0, 8.878, -7.807], [1.542, 2.658, -7.289], [3.084, 5.328, -7.271], [0.0, 0.018, -7.264], [-3.075, 5.347, -7.261], [-0.01, 5.328, -7.255], [-1.528, 2.663, -7.254], [-1.55, 7.99, -7.246], [1.541, 7.984, -7.209], [-3.075, 5.34, -5.354], [-1.544, 7.991, -5.347], [-1.532, 2.662, -5.348], [-0.004, 5.328, -5.349], [1.54, 7.99, -5.328], [0.002, 0.011, -5.357], [1.541, 2.662, -5.366], [3.081, 5.326, -5.356], [-4.614, 6.221, -4.726], [3.073, 3.551, -4.727], [-3.071, 3.558, -4.724], [-1.538, 6.218, -4.72], [-0.003, 8.887, -4.725], [4.614, 6.217, -4.724], [0.005, 3.549, -4.728], [1.54, 6.21, -4.721], [-4.615, 6.217, -2.831], [3.077, 3.553, -2.831], [-3.077, 3.553, -2.831], [-1.538, 6.217, -2.831], [0.0, 8.882, -2.831], [4.615, 6.217, -2.831], [0.0, 3.553, -2.831], [1.538, 6.217, -2.831], [0.0, 1.776, -2.204], [1.538, 4.441, -2.204], [-4.615, 4.441, -2.204], [-3.077, 7.105, -2.204], [4.615, 4.441, -2.204], [3.077, 7.105, -2.204], [-1.538, 4.441, -2.204], [0.0, 7.105, -2.204], [0.0, 1.776, -0.317], [1.538, 4.441, -0.317], [-4.615, 4.441, -0.317], [-3.077, 7.105, -0.317], [4.615, 4.441, -0.317], [3.077, 7.105, -0.317], [-1.538, 4.441, -0.317], [0.0, 7.105, -0.317], [-3.077, 5.329, 0.307], [-1.538, 7.993, 0.307], [-1.538, 2.664, 0.307], [0.0, 5.329, 0.307], [1.538, 7.993, 0.307], [0.0, 0.0, 0.307], [1.538, 2.664, 0.307], [3.077, 5.329, 0.307], [-3.077, 5.329, 2.2], [-1.538, 7.993, 2.2], [-1.538, 2.664, 2.2], [0.0, 5.329, 2.2], [1.538, 7.993, 2.2], [0.0, 0.0, 2.2], [1.538, 2.664, 2.2], [3.077, 5.329, 2.2], [0.0, 1.776, 2.831], [1.538, 4.441, 2.831], [-4.615, 4.441, 2.831], [-3.077, 7.105, 2.831], [4.615, 4.441, 2.831], [3.077, 7.105, 2.831], [-1.538, 4.441, 2.831], [0.0, 7.105, 2.831], [0.002, 1.773, 4.718], [1.54, 4.438, 4.717], [-4.616, 4.436, 4.722], [-3.08, 7.102, 4.717], [4.614, 4.437, 4.719], [3.08, 7.106, 4.714], [-1.538, 4.44, 4.721], [-0.002, 7.106, 4.713], [-4.616, 6.212, 5.353], [3.077, 3.547, 5.35], [-3.077, 3.549, 5.357], [-1.54, 6.221, 5.344], [-0.002, 8.877, 5.354], [4.616, 6.214, 5.345], [0.001, 3.548, 5.348], [1.54, 6.221, 5.333], [1.536, 6.226, 7.204], [4.613, 6.206, 7.225], [-1.536, 6.229, 7.225], [0.01, 3.548, 7.23], [3.075, 3.541, 7.235], [-3.077, 3.55, 7.244], [-4.615, 6.207, 7.239], [-0.011, 8.875, 7.241], [0.01, 5.338, 7.809], [3.056, 5.327, 7.827], [-1.536, 2.655, 7.854], [-3.059, 5.327, 7.852], [-0.008, 10.644, 7.858], [1.544, 2.654, 7.867], [1.531, 7.992, 7.883], [-1.542, 7.996, 7.895], [0.018, 5.362, 9.68], [3.07, 5.301, 9.7], [-1.475, 2.642, 9.735], [-3.062, 5.371, 9.74], [6.13, 5.329, 9.755], [1.543, 2.587, 9.772], [1.505, 8.014, 9.784], [-1.565, 7.982, 9.824], [0.024, 3.593, 10.327], [4.588, 6.168, 10.362], [-4.624, 6.165, 10.361], [-3.083, 3.564, 10.394], [-1.481, 6.216, 10.411], [3.065, 3.56, 10.436], [1.522, 6.218, 10.44], [-0.022, 8.887, 10.488], [3.179, 7.074, 11.97], [1.499, 4.308, 12.019], [-1.55, 4.472, 12.012], [-4.606, 4.737, 12.16], [4.577, 4.476, 12.316], [0.031, 7.136, 12.386], [-0.303, 2.191, 13.3], [-2.637, 6.414, 13.87], [2.31, 5.611, 14.422], [-3.066, 3.258, 14.52], [0.132, 9.2, 14.787], [-0.462, 4.65, 15.238], [-1.25, 1.058, 15.734], [-3.868, 5.355, 16.413], [1.503, 7.177, 16.767], [1.01, 2.622, 16.785], [-1.303, 6.35, 17.573], [-1.909, 3.27, 17.825], [3.531, 5.528, 18.112], [1.327, 9.284, 18.797], [0.803, 4.684, 18.776], [-0.033, 1.16, 19.126], [-2.555, 5.36, 20.077], [2.827, 7.332, 20.339], [2.207, 2.559, 20.493]]}, "structure_relaxed_in_r2scan": {"lattice_angstrom": [[6.153, 5.329, 0.0], [-6.153, 5.329, 0.0], [0.413, 4.219, 36.08]], "species": ["Zr", "Te", "Te", "Te", "Zr", "Te", "Zr", "Zr", "Si", "Si", "Si", "Si", "Si", "Si", "Si", "Si", "Si", "C", "C", "C", "C", "C", "C", "C", "C", "Si", "Si", "Si", "Si", "Si", "Si", "Si", "Si", "C", "C", "C", "C", "C", "C", "C", "C", "Si", "Si", "Si", "Si", "Si", "Si", "Si", "Si", "C", "C", "C", "C", "C", "C", "C", "C", "Si", "Si", "Si", "Si", "Si", "Si", "Si", "Si", "C", "C", "C", "C", "C", "C", "C", "C", "Si", "Si", "Si", "Si", "Si", "Si", "Si", "Si", "C", "C", "C", "C", "C", "C", "C", "C", "Si", "Si", "Si", "Si", "Si", "Si", "Si", "Si", "C", "C", "C", "C", "C", "C", "C", "C", "Si", "Si", "Si", "Si", "Si", "Si", "Si", "Si", "C", "C", "C", "C", "C", "C", "C", "C", "Si", "Si", "Si", "Si", "Si", "Si", "Si", "Si", "C", "C", "C", "C", "C", "C", "C", "C", "Si", "Si", "Si", "Si", "Si", "Si", "Si", "Si", "C", "C", "C", "C", "C", "C", "C", "C", "Zr", "Zr", "Zr", "Zr", "Zr", "Zr", "Te", "Te", "Te", "Zr", "Te", "Zr", "Zr", "Zr", "Zr", "Te", "Te", "Zr", "Te", "Te", "Zr", "Zr", "Zr", "Zr", "Te"], "cartesian_positions_angstrom": [[-1.024, 9.761, -14.935], [-0.089, 1.929, -14.809], [-1.708, 7.01, -14.373], [2.03, 4.926, -13.139], [1.563, 7.86, -12.873], [-2.041, 4.104, -12.781], [-4.504, 6.002, -12.574], [4.492, 6.424, -12.53], [-0.414, 9.486, -12.408], [-3.074, 7.11, -10.518], [0.036, 1.802, -10.484], [0.051, 7.162, -10.482], [2.96, 7.177, -10.377], [-4.654, 4.327, -10.342], [4.657, 4.418, -10.324], [-1.582, 4.443, -10.309], [1.547, 4.48, -10.349], [-4.611, 6.176, -9.841], [4.591, 6.251, -9.851], [-1.523, 6.244, -9.833], [3.072, 3.556, -9.812], [0.005, 3.57, -9.805], [1.516, 6.21, -9.705], [-3.083, 3.565, -9.648], [-0.011, 8.863, -9.62], [-4.615, 6.202, -7.916], [-1.535, 6.234, -7.909], [4.608, 6.233, -7.908], [3.076, 3.552, -7.892], [0.0, 3.56, -7.883], [1.528, 6.214, -7.84], [-3.085, 3.558, -7.808], [-0.004, 8.877, -7.795], [1.536, 2.658, -7.287], [3.083, 5.329, -7.259], [-0.007, 0.02, -7.256], [-3.077, 5.347, -7.252], [-0.013, 5.329, -7.244], [-1.531, 2.664, -7.249], [-1.555, 7.99, -7.237], [1.538, 7.986, -7.198], [-3.078, 5.341, -5.354], [-1.548, 7.99, -5.346], [-1.534, 2.662, -5.35], [-0.007, 5.328, -5.351], [1.538, 7.989, -5.326], [-0.003, 0.013, -5.354], [1.537, 2.663, -5.367], [3.081, 5.328, -5.356], [-4.617, 6.222, -4.723], [3.071, 3.553, -4.725], [-3.073, 3.558, -4.721], [-1.54, 6.218, -4.715], [-0.006, 8.887, -4.722], [4.612, 6.219, -4.718], [0.002, 3.551, -4.726], [1.538, 6.21, -4.717], [-4.615, 6.217, -2.831], [3.077, 3.553, -2.831], [-3.077, 3.553, -2.831], [-1.538, 6.217, -2.831], [0.0, 8.882, -2.831], [4.615, 6.217, -2.831], [0.0, 3.553, -2.831], [1.538, 6.217, -2.831], [0.0, 1.776, -2.204], [1.538, 4.441, -2.204], [-4.615, 4.441, -2.204], [-3.077, 7.105, -2.204], [4.615, 4.441, -2.204], [3.077, 7.105, -2.204], [-1.538, 4.441, -2.204], [0.0, 7.105, -2.204], [0.0, 1.776, -0.317], [1.538, 4.441, -0.317], [-4.615, 4.441, -0.317], [-3.077, 7.105, -0.317], [4.615, 4.441, -0.317], [3.077, 7.105, -0.317], [-1.538, 4.441, -0.317], [0.0, 7.105, -0.317], [-3.077, 5.329, 0.307], [-1.538, 7.993, 0.307], [-1.538, 2.664, 0.307], [0.0, 5.329, 0.307], [1.538, 7.993, 0.307], [0.0, 0.0, 0.307], [1.538, 2.664, 0.307], [3.077, 5.329, 0.307], [-3.077, 5.329, 2.2], [-1.538, 7.993, 2.2], [-1.538, 2.664, 2.2], [0.0, 5.329, 2.2], [1.538, 7.993, 2.2], [0.0, 0.0, 2.2], [1.538, 2.664, 2.2], [3.077, 5.329, 2.2], [0.0, 1.776, 2.831], [1.538, 4.441, 2.831], [-4.615, 4.441, 2.831], [-3.077, 7.105, 2.831], [4.615, 4.441, 2.831], [3.077, 7.105, 2.831], [-1.538, 4.441, 2.831], [0.0, 7.105, 2.831], [0.002, 1.774, 4.719], [1.54, 4.441, 4.719], [-4.616, 4.439, 4.723], [-3.079, 7.104, 4.718], [4.615, 4.438, 4.721], [3.08, 7.107, 4.714], [-1.538, 4.441, 4.722], [-0.0, 7.108, 4.714], [-4.615, 6.215, 5.352], [3.077, 3.549, 5.35], [-3.077, 3.55, 5.353], [-1.538, 6.223, 5.341], [0.0, 8.878, 5.353], [4.615, 6.216, 5.345], [0.002, 3.55, 5.347], [1.542, 6.224, 5.333], [1.538, 6.231, 7.211], [4.616, 6.209, 7.231], [-1.535, 6.231, 7.226], [0.013, 3.549, 7.235], [3.074, 3.54, 7.24], [-3.075, 3.552, 7.244], [-4.614, 6.212, 7.245], [-0.008, 8.879, 7.245], [0.013, 5.342, 7.806], [3.058, 5.328, 7.833], [-1.536, 2.659, 7.856], [-3.058, 5.328, 7.846], [-0.007, 10.646, 7.859], [1.544, 2.658, 7.877], [1.534, 7.995, 7.884], [-1.54, 8.0, 7.891], [0.006, 5.357, 9.671], [3.077, 5.31, 9.708], [-1.485, 2.647, 9.741], [-3.073, 5.38, 9.734], [6.148, 5.342, 9.76], [1.544, 2.606, 9.793], [1.514, 8.02, 9.789], [-1.558, 7.982, 9.816], [0.012, 3.603, 10.323], [4.592, 6.175, 10.366], [-4.617, 6.18, 10.359], [-3.082, 3.569, 10.394], [-1.489, 6.212, 10.386], [3.074, 3.564, 10.44], [1.524, 6.218, 10.435], [-0.007, 8.89, 10.477], [3.2, 7.074, 11.994], [1.487, 4.394, 12.014], [-1.57, 4.465, 11.989], [-4.628, 4.704, 12.161], [4.546, 4.406, 12.238], [0.002, 7.112, 12.32], [-0.312, 2.266, 13.345], [-2.632, 6.424, 13.848], [2.346, 5.593, 14.433], [-3.078, 3.254, 14.546], [0.119, 9.142, 14.792], [-0.426, 4.727, 15.225], [-1.207, 1.01, 15.746], [-3.88, 5.36, 16.407], [1.505, 7.146, 16.754], [1.013, 2.66, 16.775], [-1.32, 6.348, 17.574], [-1.909, 3.274, 17.802], [3.532, 5.518, 18.119], [1.343, 9.265, 18.81], [0.804, 4.731, 18.783], [-0.037, 1.141, 19.024], [-2.53, 5.348, 20.186], [2.799, 7.291, 20.333], [2.202, 2.535, 20.448]]}}], "notes_on_the_results": {"notes": ["the search could add or remove atoms at the chemical potentials given, as if from a reservoir, and the interface energy includes what that gained; had the two crystals been their only source, with pure elements left over, the same cells would give 2.19 J/m², or less if those elements reacted in turn"]}, "run_times": ["structure search with the learned potential PET-MAD (178 atoms): 778 s on 16 vCPUs (Intel Xeon).", "r²SCAN relaxation in our DFT code (178 atoms): 130 s on 16 vCPUs (AMD EPYC).", "r²SCAN single point in our DFT code (178 atoms): 364 s on 16 vCPUs (AMD EPYC)."]}